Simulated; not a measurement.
{"formula": "VF4", "space_group": "Cmmm", "property": "band gap and magnetic moments under pressure", "method": {"name": "r²SCAN+U+rVV10 (U = 1 eV on V), from cells of slightly less and more volume with the shape and atoms relaxed, at 0 K", "program": "dft", "known_error": "In our tests of r²SCAN on nine mostly stiff crystals without moments, the gap's dE/d ln V was on average 1.0 eV from the measured one and its dE/dP 7 meV per GPa, though a soft crystal's error per GPa can be many times that, and those tests say nothing of a magnet's slopes."}, "notes": ["Its molecules, chains or layers are only weakly bound to one another, so the modulus, and any slope per GPa, is rough.", "The remaining notes are on the crystal's structure and ground state.", "In our tests on five chlorides and bromides, the gap in r²SCAN with a U was up to 1.5 eV too narrow. We have tested no fluoride, whose gap may be several eV too narrow.", "r²SCAN+U+rVV10 can choose the wrong magnetic order, or give one to a crystal that really has none.", "A U can give moments to a compound with one d electron that really has none, as it does the metal SrVO₃, and VO₂, whose ions really pair."], "caution": "Some of these results are doubtful; see the notes after them.", "values": {"gap_slope_with_pressure_meV_per_GPa": -53.3, "gap_slope_with_log_volume_eV": 1.02, "least_direct_gap_slope_with_log_volume_eV": 0.36, "log_moment_slope_with_log_volume": 0.04, "hydrostatic_bulk_modulus_GPa": 19.1}, "structure": {"cell": {"a": 5.751, "b": 7.081, "c": 3.019}, "sites": [["V", "2a", 0, 0, 0], ["F", "4h", 0.2111, 0, 0.5], ["F", "4i", 0, 0.2449, 0]], "relaxed_in": "r²SCAN+U+rVV10 (U = 1 eV on V)", "starting_structure": "a calculated one from the Materials Project"}, "ground_state": {"method": "r²SCAN+U+rVV10", "program": "dft", "energy_above_hull_meV_per_atom": 52, "band_gap_eV": 2.13, "magnetic_order": "ferromagnetic", "kind_of_order_is_decided_in_this_method": false}, "notes_on_the_results": {"notes": ["With 2% less and more volume (steps of 0.02 in ln V), and the shape and atoms relaxed, in the same magnetic order, the pressure changes by +0.43 and −0.34 GPa, which is a bulk modulus of 19.1 GPa. Each 1% of volume changes a by 0.31%, b by 0.67% and c by 0.03%.", "The r²SCAN+U+rVV10 gap changes by −21 meV when squeezed and by +20 meV when stretched, so dE/d ln V is 1.02 eV and dE/dP is −53.3 meV per GPa.", "The least direct gap changes by −7 meV when squeezed and by +7 meV when stretched, so its dE/d ln V is 0.36 eV and its dE/dP is −18.6 meV per GPa.", "The integral of the spin density's size, which is 0.24 μB per atom, changes by −0.09% when squeezed and by +0.08% when stretched, so d ln m/d ln V is 0.04. The net moment doesn't change.", "A slope of under 1 eV in the volume is within the method's error, so even its sign is unsure.", "The remaining notes are on the crystal's structure and ground state.", "The crystal lies 52 meV per atom above another structure of this formula, a measured one (COD 1539645) in space group P2_1/c.", "The magnetic order is undecided, since the lowest states are too close to rank with confidence."]}, "run_times": {"this_property": ["r²SCAN+U+rVV10 relaxation in a fixed cell, 8 runs (5 atoms, 588 k-points, spin-polarised): from 6 s (1 step) to 11 s (2 steps) on 16 vCPUs (Intel Xeon), summing to 76 s.", "r²SCAN+U+rVV10 single point with band energies, 3 runs (5 atoms, 588 k-points, spin-polarised): from 12 s (bands at 90 k-points) to 12 s (bands at 74 k-points) on 4 vCPUs (Intel Xeon), summing to 36 s.", "Together these used 23 vCPU-minutes."]}}